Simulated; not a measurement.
{"formula": "Ag2Zn3F8", "space_group": "C2/m", "property": "point defect", "of": {"defect": "O on F's site", "site": ["F", "4i", 0.0974, 0, 0.6749]}, "method": {"name": "HSE06 supercell at one k-point, with the atoms held where r²SCAN left them after a search in PBEsol, and corrected for its size", "program": "VASP 6.6.1, with our DFT code for the band gap and the permittivities, and pydefect 0.10.1 for the correction", "known_error": "Only two deep acceptors' levels were checked, which were 0.06 and 0.13 eV deeper than measured; it binds localised holes less deeply than our study in r²SCAN, by up to 2 eV in the widest gaps."}, "notes": ["Only the nearest neighbours are listed, so longer bonds may be left out.", "The remaining notes are on the crystal's structure and ground state.", "r²SCAN puts Cu's and Ag's filled d levels too high, so such a compound's gap is typically 1 to 2 eV too narrow, and can close."], "caution": "Some of these results are doubtful; see the notes after them.", "structure": {"cell": {"a": 10.942, "b": 6.244, "c": 5.277, "beta": 92.03}, "sites": [["Ag", "4i", 0.2786, 0, 0.9839], ["Zn", "2a", 0, 0, 0], ["Zn", "4h", 0, 0.2585, 0.5], ["F", "4i", 0.0974, 0, 0.6749], ["F", "4i", 0.3969, 0, 0.3633], ["F", "8j", 0.0988, 0.223, 0.1886]], "relaxed_in": "r²SCAN", "starting_structure": "a calculated one from the Alexandria database"}, "values": {"host_band_gap_eV": 3.6, "stable_charges": [0, -1], "further_charges_may_be_stable": true, "transition_levels": [{"charges": "0/-1", "above_valence_band_eV": 1.38, "below_conduction_band_eV": 2.21}]}, "ground_state": {"method": "r²SCAN", "program": "our DFT code", "energy_above_hull_meV_per_atom": 57, "magnetic_order": "none"}, "notes_on_the_results": {"notes": ["Charges from +1 to −1 were calculated, in a supercell of 78 atoms whose images lie 10.6 Å apart. There, at one mean-value k-point, away from Γ, VASP relaxed eleven defect structures with PBEsol, and then, with r²SCAN, the best at each charge that the defect held. A relaxation stops, often at its first step in the second functional, once it is predicted to gain under 4 meV more in the first or 8 meV in the second, and that gain is counted. One that runs out of steps may have up to 50 meV left. The size correction (after Kumagai and Oba) uses a static permittivity of 6.9 to 8.3 by axis. Of three sites it is on the one that is lowest at a charge of −1, by 0.34 and 0.52 eV in PBEsol. Its other charges were started only there, and on another site its levels may differ.", "VASP then ran HSE06 on three of the defect's structures and on the perfect cell, with the atoms held. Those are the states that were stable in r²SCAN or might become so, and the hybrid hasn't tested any other charge. The valence-band top is the perfect cell's highest level, moved by r²SCAN's step from its k-point to the true top, and the gap of 3.6 eV is HSE06's by our DFT code.", "As the Fermi level rises through the gap, the defect's charge goes from 0 to −1. (0/−1) lies 1.38 eV above the valence-band top and 2.21 eV below the conduction-band bottom. No positive state was found to be stable in the gap (but no starting structure put a second hole into the first one's distortion).", "Counting from the valence-band top, the study from r²SCAN's energies, in the same gap, has (0/−1) at 2.02 eV. That study's energy at a charge of 0 isn't plain r²SCAN's, whose self-interaction tends to spread a carrier. The trapped hole's energy is taken from its orbital, as calculated in the same structure without that carrier.", "At a charge of −1, it has 3 Zn at 1.95 Å and 1 Ag at 2.19 Å, where F had 3 Zn at 2.05 to 2.13 Å and 1 Ag at 2.52 Å. At a charge of 0, with one unpaired electron and 81% of the atoms' spin on one Ag and one O, it has 3 Zn at 1.98 to 2.02 Å and 1 Ag at 2.13 Å, where F had 3 Zn at 2.05 to 2.13 Å and 1 Ag at 2.52 Å.", "With self-interaction taken out, the study in r²SCAN traps a hole 2.02 eV from the valence-band top, at a charge of 0. Methods can differ by half an eV or more on such a carrier, even on one structure.", "HSE06 often makes so wide a gap too narrow, by a few tenths of an eV or, in the widest, by over 2 eV, so levels may lie further from one edge or both than is given, and one just inside the true gap may be missed."]}, "run_times": {"this_property": ["Our DFT code, r²SCAN single point (13 atoms, 50 k-points): 7 s on 4 vCPUs (Intel Xeon).", "Our DFT code, HSE06 single point (13 atoms, 50 k-points): 31 s on 16 vCPUs (AMD EPYC).", "Our DFT code, r²SCAN single point with band energies (13 atoms, 135 k-points, bands at 4 k-points): 11 s on 4 vCPUs (Intel Xeon).", "Our DFT code, r²SCAN DFPT Γ-point phonons, permittivity and Born charges with their ground state (13 atoms, 90 k-points, further k-points of its own for the field's response): 63 s on 16 vCPUs (Intel Xeon).", "pydefect, finite-size charge corrections, 16 runs: 1 to 4 s each on 4 vCPUs, summing to 35 s.", "Its runs, timed or not, include those on the perfect crystal, and the semilocal search for the defect's structures."]}}